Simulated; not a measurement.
{"formula": "CaAlSi", "space_group": "P-6m2", "property": "relaxed structure and formation energy", "method": {"name": "r²SCAN", "program": "dft", "known_error": "On alloys and other crystals with few anions or none in our tests, it missed measured formation enthalpies by 0.05 eV per atom and volumes by 1.5% on average."}, "notes": ["A learned potential took the relaxation's first steps, and DFT finished it. No distortion of lower symmetry was looked for, except any that an order of spins or orbitals brings, so the crystal may be unstable against one.", "The hull is built from a list of measured and predicted phases of these elements, in the same method. Most of those were relaxed by a learned potential and then loosely by DFT, which in a few left the potential's cell as it was.", "The states at the Fermi level are averaged over about 0.1 eV.", "A label such as Ca1 counts that element's sites, in the structure's order.", "The formation energy is relative to fcc Ca, fcc Al and diamond Si.", "The relaxed crystal is itself among the listed phases, one from the Materials Project."], "structure": {"cell": {"a": 4.19, "c": 21.913}, "sites": [["Ca", "1a", 0, 0, 0], ["Ca", "2g", 0, 0, 0.1988], ["Ca", "2g", 0, 0, 0.4007], ["Al", "1d", "1/3", "2/3", 0.5], ["Al", "2h", "1/3", "2/3", 0.307], ["Al", "2i", "2/3", "1/3", 0.0882], ["Si", "1f", "2/3", "1/3", 0.5], ["Si", "2h", "1/3", "2/3", 0.1065], ["Si", "2i", "2/3", "1/3", 0.2936]], "relaxed_in": "r²SCAN", "before_relaxation": {"source": "a calculated one from the Materials Project", "space_group": "P-6m2", "cell": {"a": 4.191, "c": 21.946}, "sites": [["Ca", "1a", 0, 0, 0], ["Ca", "2g", 0, 0, 0.1989], ["Ca", "2g", 0, 0, 0.401], ["Al", "1d", "1/3", "2/3", 0.5], ["Al", "2h", "1/3", "2/3", 0.3066], ["Al", "2i", "2/3", "1/3", 0.0897], ["Si", "1f", "2/3", "1/3", 0.5], ["Si", "2h", "1/3", "2/3", 0.1055], ["Si", "2i", "2/3", "1/3", 0.294]]}}, "values": {"formation_energy_eV_per_atom": -0.445, "energy_above_hull_meV_per_atom": 0, "cohesive_energy_eV_per_atom": 3.89, "band_gap_eV": 0.0, "states_at_fermi_level_per_eV_per_atom": 0.36, "unenhanced_sommerfeld_coefficient_mJ_per_K2_per_mol_of_atoms": 0.85, "density_g_per_cm3": 2.37, "volume_Å3_per_atom": 22.21, "magnetic_order": "none", "dimensions_of_bonding": 3, "is_polar": false, "nearest_neighbours_Å": {"Al–Si": 2.42, "Ca–Al": 3.1, "Ca–Si": 3.15}, "neighbours": {"Ca1": "6 Al at 3.10 Å and 6 Si at 3.36 Å", "Ca2": "6 Si (3 at 3.15 and 3 at 3.19 Å) and 6 Al (3 at 3.39 and 3 at 3.42 Å)", "Ca3": "6 Al (3 at 3.17 and 3 at 3.25 Å) and 6 Si (3 at 3.25 and 3 at 3.37 Å)", "Al1 and Al2": "3 Si at 2.42 to 2.44 Å and 6 Ca at 3.17 to 3.39 Å", "Al3": "3 Si at 2.45 Å and 6 Ca (3 at 3.10 and 3 at 3.42 Å)", "Si1 and Si3": "3 Al at 2.42 to 2.44 Å and 6 Ca at 3.19 to 3.37 Å", "Si2": "3 Al at 2.45 Å and 6 Ca (3 at 3.15 and 3 at 3.36 Å)"}, "shortest_distances_of_other_pairs_Å": {"Al–Al": 3.86}, "lowest_mixture_of_other_formulas": [{"formula": "CaAl2Si2", "space_group": "P-3m1", "share_of_atoms": 0.417, "formation_energy_eV_per_atom": -0.356, "structure_is_from": "the Materials Project"}, {"formula": "CaSi", "space_group": "Cmcm", "share_of_atoms": 0.333, "formation_energy_eV_per_atom": -0.609, "structure_is_from": "the Materials Project"}, {"formula": "CaAl2", "space_group": "Fd-3m", "share_of_atoms": 0.25, "formation_energy_eV_per_atom": -0.363, "structure_is_from": "the Materials Project"}], "energy_above_that_mixture_meV_per_atom": -3}, "measured": ["Measured on CaAlSi (phase not stated): band gap 0 eV (a metal, no gap)."], "notes_on_the_results": {"notes": ["Another structure of this formula, one from the Materials Project in space group P6_3/mmc, lies 1 meV per atom above the crystal, which counts as a tie, and has nearly the same volume.", "No moments survive from a start with parallel spins."]}, "run_times": {"relaxation_and_ground_state": ["r²SCAN single point, 4 runs (15 atoms): from 12 s (162 k-points, light settings) to 33 s (162 k-points, spin-polarised, light settings) on 4 vCPUs (AMD EPYC), summing to 95 s.", "r²SCAN relaxation (15 atoms, 162 k-points, 6 steps): 28 s on 16 vCPUs (AMD EPYC).", "r²SCAN single point with band energies (15 atoms, 200 k-points, bands at 78 k-points): 12 s on 16 vCPUs (AMD EPYC).", "Together these used 17 vCPU-minutes."]}}